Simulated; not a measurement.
{"material": "amorphous Ta₃₉Ti₃₃Zr₂₈ oxide", "nominal_atomic_percent": {"O": 68.7, "Ta": 12.21, "Ti": 10.33, "Zr": 8.76}, "how_its_cells_were_made": "The learned potential PET-MAD-S 1.6 cooled 6 melts of about 98 atoms (starting temperature 4100 to 4400 K) at 90 to 98 K/ps, with its pressure corrected to DFT's, to 45% of their starting temperature, and then to 300 K in a few ps. VASP, in r²SCAN+rVV10 without spin, then relaxed each glass's atoms and volume at 0 K. Springs kept the hot anions from pairing. So fast a quench leaves more disorder than a real glass has, and the composition may really crystallise or unmix.", "cell": "Number 6 of 6. One cell's values scatter about the glass's.", "atoms_in_the_cell": {"O": 66, "Ta": 12, "Ti": 10, "Zr": 8}, "structure": {"method": "A learned potential's quench, last relaxed in r²SCAN+rVV10 by our DFT code.", "cubic_cell_side_angstrom": 10.521, "positions_angstrom": {"O": [[1.38, 8.84, 6.49], [6.69, 3.73, 9.55], [5.45, 3.23, 1.23], [2.94, 3.9, 0.63], [9.12, 7.85, 6.19], [10.27, 9.91, 8.64], [3.36, 9.74, 0.27], [10.05, 2.4, 4.15], [9.1, 5.44, 4.36], [3.66, 2.38, 6.27], [5.23, 0.29, 6.86], [4.81, 5.82, 7.06], [9.2, 10.11, 0.87], [4.39, 5.45, 2.27], [4.49, 5.2, 9.44], [9.39, 8.12, 3.01], [1.37, 3.58, 6.45], [9.28, 3.51, 6.62], [2.87, 0.14, 7.96], [1.24, 8.95, 1.03], [10.17, 6.58, 0.58], [4.13, 7.9, 2.71], [0.46, 6.21, 7.15], [9.91, 10.09, 5.07], [7.79, 9.85, 7.24], [8.14, 7.99, 0.53], [0.5, 1.99, 8.36], [6.54, 8.42, 2.33], [5.65, 8.46, 7.63], [1.46, 7.79, 3.78], [9.05, 7.58, 8.69], [6.91, 9.1, 4.74], [6.49, 10.02, 10.14], [5.14, 1.55, 9.66], [4.72, 7.41, 0.15], [3.74, 9.17, 5.36], [7.51, 1.72, 5.46], [3.5, 8.01, 8.55], [1.5, 1.03, 5.73], [2.51, 2.42, 3.68], [6.93, 6.7, 6.09], [8.38, 1.94, 0.49], [3.44, 1.51, 1.32], [0.85, 4.55, 9.32], [7.89, 3.24, 2.73], [2.97, 10.15, 3.13], [8.76, 4.99, 8.47], [6.04, 2.47, 7.54], [3.72, 6.2, 4.73], [6.9, 5.67, 0.93], [4.97, 3.77, 4.41], [6.39, 6.3, 3.76], [0.66, 1.04, 0.42], [1.96, 4.85, 2.92], [3.13, 2.88, 8.76], [0.63, 0.24, 2.87], [8.15, 0.35, 3.04], [8.95, 4.58, 0.35], [8.32, 1.76, 8.45], [5.75, 0.14, 1.95], [6.82, 4.1, 5.98], [0.2, 3.26, 1.7], [1.23, 7.74, 9.27], [2.28, 6.62, 1.09], [5.2, 0.97, 4.31], [6.84, 6.74, 8.94]], "Ta": [[5.37, 2.24, 5.64], [7.58, 7.93, 7.45], [7.44, 3.55, 0.89], [0.25, 8.05, 7.71], [2.71, 6.58, 3.14], [2.22, 1.82, 7.51], [8.15, 0.01, 4.89], [5.59, 6.8, 1.73], [5.4, 5.55, 5.32], [4.44, 3.47, 9.96], [7.72, 3.49, 7.79], [9.95, 8.33, 1.29]], "Ti": [[8.38, 6.23, 10.11], [4.01, 9.39, 7.13], [10.02, 0.91, 9.42], [4.7, 0.44, 0.5], [0.15, 4.55, 7.68], [7.34, 9.73, 1.22], [2.0, 0.17, 1.56], [1.22, 2.62, 4.86], [4.94, 6.84, 8.66], [2.67, 7.99, 10.4]], "Zr": [[6.57, 0.58, 8.33], [0.94, 4.8, 0.77], [8.21, 7.17, 4.43], [8.47, 3.61, 4.64], [4.98, 9.58, 3.65], [9.75, 1.58, 2.08], [3.7, 3.46, 2.51], [1.47, 9.7, 4.59]]}}, "density": {"method": "The volume that VASP's r²SCAN+rVV10 gave after the learned potential's quench.", "known_error": "It was 4% from the measured density (root mean square) in 45 oxide glasses and dense films.", "g_per_cm3": 6.33}, "thermal_conductivity": {"method": "Calculated by the harmonic theory of Allen and Feldman, in r²SCAN+rVV10 without spin, by our plane-wave PAW DFT code. That relaxed the cell's atoms again at its volume, to 0.003 eV/Å, and found its force constants by perturbation theory, at 500 eV and Γ. They were interpolated to 4×4×4 wavevectors, with the long-ranged forces of the Born charges. A mode's diffusivity sums its couplings to the others by the heat flux, and we gave that sum's delta function a Gaussian's standard deviation of 1.2 meV, which is four spacings of the lower half of the modes. The modes have Bose–Einstein statistics, and the structure is frozen at every temperature. Anharmonicity, the long free paths of sound waves, any electrons' heat and a film's interfaces are left out.", "known_error": "It usually reads low, and it failed its check on films. For about 55 bulk oxide glasses at room temperature, it gave a median 0.8 of the measured value, and 0.65 to 1.1 for eight in ten. About a quarter of those were measured as diffusivities, which we multiplied by our own heat capacities. For 19 oxide and nitride films the median was 0.8 too, but that range was 0.5 to 1.6, and it predicted the changes between one laboratory's films no better than assuming none. In–Zn and In–Ga–Zn oxides read 0.45 to 0.75, and no oxide of Hf or Zr could be checked. Other temperatures are nearly unchecked, and the cold values can be much lower still, as Si₃N₄'s was at 100 K.", "at_300_k_w_per_m_k": 0.93, "along_x_y_and_z_at_300_k_w_per_m_k": [0.881, 0.947, 0.961], "by_temperature_w_per_m_k": {"100 K": 0.438, "150 K": 0.624, "200 K": 0.759, "250 K": 0.858, "300 K": 0.93, "400 K": 1.02, "500 K": 1.08, "600 K": 1.11}}, "dielectric_response": {"method": "Perturbation theory in r²SCAN+rVV10 by our DFT code, on a shifted 2×2×2 mesh, with the ions' part from the harmonic modes at Γ. One soft mode can dominate that part in a cell.", "known_error": "These weren't themselves checked against measurements. In 356 oxide cells both constants were a median 2% above those of a method in VASP, whose static constant erred by about 25% against measured oxides. That one was 1.6 to 1.8 times too high for five of nine films with much La or Zr, and only 0.4 to 0.6 of the four highest measured constants, those of Nb₂O₅, SrTa₂O₆, LaLuO₃ and a bismuth borate.", "electronic_dielectric_constant": 5.03, "static_dielectric_constant": 28.6, "mean_born_charges_e": {"O": -2.6, "Ta": 6.22, "Ti": 5.14, "Zr": 5.72}}, "run_times": ["r²SCAN+rVV10 relaxation, perturbation theory with a field and Allen–Feldman sums in our DFT code (96 atoms): 416 s on 16 vCPUs (AMD EPYC)."]}